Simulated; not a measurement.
{"formula": "BaRuO3", "space_group": "Pm-3m", "property": "Bader charges", "method": {"name": "r²SCAN, with Bader's analysis of the density", "program": "our DFT code", "known_error": "In our tests on over 100 crystals, our DFT code's and VASP's mean charges of an element differed by 0.01 e in the median, and by about 0.3 e at most, in perchlorates, where our DFT code's match a calculation with all the electrons."}, "notes": ["A Bader charge is not an oxidation state: in a salt it's usually smaller, and in an alloy it also counts how the atoms share the space.", "Our own script averages the atoms' charges, and gives any maximum of the density on a bond between two like atoms of a non-metal or metalloid to those atoms.", "Electrons between the atoms, as in an electride, count as an atom's unless the density has a maximum there.", "The remaining notes are on the crystal's structure and ground state.", "Without a U, r²SCAN can turn an insulating oxide or halide with moments into a metal.", "r²SCAN can give a metal moments that are too large, or that the real one lacks, and can choose the wrong order."], "caution": "The crystal's structure or ground state is in some doubt; see the notes after the results.", "values": {"mean_charges_e": {"Ba": 1.59, "Ru": 1.82, "O": -1.14}, "mean_basin_volumes_Å3": {"Ba": 20.4, "Ru": 10.5, "O": 11.3}}, "structure": {"cell": {"a": 4.014}, "sites": [["Ba", "1a", 0, 0, 0], ["Ru", "1b", 0.5, 0.5, 0.5], ["O", "3c", 0, 0.5, 0.5]], "relaxed_in": "r²SCAN", "starting_structure": "a calculated one from the Materials Project"}, "ground_state": {"method": "r²SCAN", "program": "our DFT code", "energy_above_hull_meV_per_atom": 31, "magnetic_order": "ferromagnetic"}, "notes_on_the_results": {"notes": ["The remaining notes are on the crystal's structure and ground state.", "The crystal lies 31 meV per atom above another structure of this formula, one from the Materials Project in space group P6_3/mmc.", "The ground state leaves out spin–orbit coupling, which is strong on Ru, and can change or remove the moments, and with them the order and any gap."]}, "run_times": {"this_property": ["Our DFT code, r²SCAN single point with Bader charges (5 atoms, 12×12×12 k-mesh, spin-polarised): 19 s on 4 vCPUs (AMD EPYC)."]}}